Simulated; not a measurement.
{"formula": "LaPdIn6", "space_group": "P4/mmm", "property": "relaxed structure and formation energy", "method": {"name": "r²SCAN", "program": "dft", "known_error": "On alloys and other crystals with few anions or none in our tests, it missed measured formation enthalpies by 0.05 eV per atom and volumes by 1.5% on average. Its competing phases and elements may have used any of our builds. Put on one zero, their energies agreed within 0.13 meV per atom in nine of ten, but about one magnetic run in fifty ended in another state."}, "notes": ["A learned potential took the relaxation's first steps, and DFT finished it. No distortion of lower symmetry was looked for, except any that an order of spins or orbitals brings, so the crystal may be unstable against one.", "The hull is built from a list of measured and predicted phases of these elements, in the same method. Most of those were relaxed by a learned potential and then loosely by DFT, which in a few left the potential's cell as it was.", "In our tests the cohesive energies of 22 transition metals missed by 0.4 eV per atom on average, and a compound carries its elements' errors in proportion.", "The states at the Fermi level are averaged over about 0.1 eV.", "A label such as In1 counts that element's sites, in the structure's order.", "The formation energy is relative to double hcp La, fcc Pd (ferromagnetic in r²SCAN, unlike the real metal; the moments lower that metal by about 10 meV per Pd atom) and tetragonal In.", "Our list of phases has no other structure of this formula, so none was compared."], "structure": {"cell": {"a": 4.705, "c": 9.108}, "sites": [["La", "1a", 0, 0, 0], ["Pd", "1b", 0, 0, 0.5], ["In", "2h", 0.5, 0.5, 0.1477], ["In", "4i", 0, 0.5, 0.3351]], "relaxed_in": "r²SCAN", "before_relaxation": {"source": "a calculated one from the Alexandria database", "space_group": "P4/mmm", "cell": {"a": 4.722, "c": 9.258}, "sites": [["La", "1a", 0, 0, 0], ["Pd", "1b", 0, 0, 0.5], ["In", "2h", 0.5, 0.5, 0.1456], ["In", "4i", 0, 0.5, 0.3352]]}}, "values": {"formation_energy_eV_per_atom": -0.451, "energy_above_hull_meV_per_atom": 45, "cohesive_energy_eV_per_atom": 3.25, "band_gap_eV": 0.0, "states_at_fermi_level_per_eV_per_atom": 0.3, "unenhanced_sommerfeld_coefficient_mJ_per_K2_per_mol_of_atoms": 0.72, "density_g_per_cm3": 7.69, "volume_Å3_per_atom": 25.2, "magnetic_order": "none", "dimensions_of_bonding": 3, "is_polar": false, "nearest_neighbours_Å": {"In–In": 2.69, "Pd–In": 2.79, "La–In": 3.59}, "neighbours": {"La": "16 In (8 at 3.59 and 8 at 3.85 Å)", "Pd": "8 In at 2.79 Å [cube]", "In1": "5 In (1 at 2.69 and 4 at 2.91 Å) and 4 La at 3.59 Å", "In2": "2 Pd at 2.79 Å, 7 In (2 at 2.91, 1 at 3.00 and 4 at 3.33 Å) and 2 La at 3.85 Å"}, "lowest_mixture_of_other_formulas": [{"formula": "LaPdIn5", "space_group": "P4/mmm", "share_of_atoms": 0.613, "formation_energy_eV_per_atom": -0.565, "structure_is_from": "Alexandria"}, {"formula": "LaIn6", "space_group": "P4/nbm", "share_of_atoms": 0.263, "formation_energy_eV_per_atom": -0.353, "structure_is_by_analogy": true}, {"formula": "Pd3In7", "space_group": "Im-3m", "share_of_atoms": 0.125, "formation_energy_eV_per_atom": -0.458, "structure_is_from": "the Materials Project"}], "energy_above_that_mixture_meV_per_atom": 45}, "notes_on_the_results": {"notes": ["The relaxed crystal is itself among the listed phases, one built by analogy with a form of LaPdGa₆.", "No lower state came from starting with parallel or opposed spins."]}, "run_times": {"relaxation_and_ground_state": ["The learned potential PET-MAD, first guess at the structure, which DFT may not use (8 atoms): 10 s on 4 vCPUs (AMD EPYC).", "r²SCAN single point, 11 runs: from 9 s (8 atoms, 192 k-points, light settings) to 38 s (16 atoms, 96 k-points, spin-polarised, light settings) on 4 vCPUs (Intel Xeon), summing to 3.5 min.", "r²SCAN single point (16 atoms, 128 k-points, spin-polarised, light settings): 22 s on 16 vCPUs (Intel Xeon).", "r²SCAN relaxation (8 atoms, 192 k-points, 6 steps): 23 s on 4 vCPUs (Intel Xeon).", "r²SCAN relaxation (8 atoms, 432 k-points, 5 steps): 6 s on 16 vCPUs (AMD EPYC).", "r²SCAN single point with band energies (8 atoms, 216 k-points, bands at 121 k-points): 26 s on 4 vCPUs (Intel Xeon).", "Together these used 26 vCPU-minutes."]}}